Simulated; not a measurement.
{"formula": "Ba3Al(BO3)3", "space_group": "R-3", "property": "point defect", "of": {"defect": "O vacancy", "site": ["O", "18f", 0.044, 0.1422, 0.3821]}, "method": {"name": "DD-RSH-CAM supercell at one k-point, with the atoms held where r²SCAN left them after a search in PBEsol, and corrected for its size", "program": "VASP 6.6.1, with our DFT code for the band gap and the permittivities, and pydefect 0.10.1 for the correction", "known_error": "Seven anion vacancies' levels were 0.2 eV from measured ones on average."}, "notes": ["The remaining notes are on the crystal's structure and ground state.", "The gap in r²SCAN is typically 20 to 30% too narrow, by our tests."], "caution": "Some of these results are doubtful; see the notes after them.", "values": {"host_band_gap_eV": 8.27, "stable_charges": [2, 0, -1, -2], "transition_levels": [{"charges": "+2/0", "above_valence_band_eV": 5.51, "below_conduction_band_eV": 2.76}, {"charges": "0/-1", "above_valence_band_eV": 7.15, "below_conduction_band_eV": 1.11}, {"charges": "-1/-2", "above_valence_band_eV": 7.59, "below_conduction_band_eV": 0.67}]}, "structure": {"cell": {"a": 12.593, "c": 9.005}, "sites": [["Ba", "18f", 0.0377, 0.4717, 0.3012], ["Al", "3a", 0, 0, 0], ["Al", "3b", 0, 0, 0.5], ["B", "18f", 0.051, 0.173, 0.2333], ["O", "18f", 0.0153, 0.2562, 0.1935], ["O", "18f", 0.0268, 0.8914, 0.1315], ["O", "18f", 0.044, 0.1422, 0.3821]], "relaxed_in": "r²SCAN", "starting_structure": "a guess, made by putting other elements into another crystal's structure, and relaxing or resizing it with learned potentials"}, "ground_state": {"method": "r²SCAN", "program": "our DFT code", "energy_above_hull_meV_per_atom": 2, "magnetic_order": "none"}, "notes_on_the_results": {"notes": ["Charges from +2 to −2 were calculated, in a supercell of 128 atoms whose images lie 12.6 Å apart. There, at one mean-value k-point, away from Γ, VASP relaxed eleven defect structures with PBEsol, and then, with r²SCAN, the best at each charge that the defect held. A relaxation stops, often at its first step in the second functional, once it is predicted to gain under 4 meV more in the first or 8 meV in the second, and that gain is counted. One that runs out of steps may have up to 50 meV left. The size correction (after Kumagai and Oba) uses a static permittivity of 10.1 to 10.5 by axis. Of three sites it is on the one that is lowest at a charge of +2, by 0.12 and 0.44 eV in PBEsol. Its other charges were started only there, and on another site its levels may differ.", "VASP then ran DD-RSH-CAM on five of the defect's structures and on the perfect cell, with the atoms held. Those are the states that were stable in r²SCAN or might become so, and the hybrid hasn't tested any other charge. The valence-band top is the perfect cell's highest level, moved by r²SCAN's step from its k-point to the true top, and the gap of 8.3 eV is DD-RSH-CAM's by our DFT code. DD-RSH-CAM's share of exact exchange falls from 100% at short range to 31% at long range, which is the inverse of the crystal's electronic permittivity, and is half way between at 0.3 Å.", "As the Fermi level rises through the gap, the defect's charge goes from +2 to 0, then −1, then −2. (+2/0) lies 5.51 eV above the valence-band top and 2.76 eV below the conduction-band bottom. It takes more than one electron at once (negative U), and there the charge +1 lies 0.36 eV higher. (0/−1) lies 7.15 eV above the valence-band top and 1.11 eV below the conduction-band bottom. (−1/−2) lies 7.59 eV above the valence-band top and 0.67 eV below the conduction-band bottom.", "Counting from the valence-band top, the study from r²SCAN's energies, in HSE06's gap of 6.3 eV, has (+2/0) at 3.91 eV; (0/−1) at 5.63 eV; (−1/−2) at 6.14 eV. That puts (+2/0) 2.43 eV, (0/−1) 0.71 eV and (−1/−2) 0.20 eV below HSE06's conduction-band bottom.", "At a charge of +2, its nearest B (at first 1.39 Å away) moves about 0.6 Å outwards. At a charge of 0, its nearest B (at first 1.39 Å away) moves about 0.25 Å inwards. At a charge of −1, with one unpaired electron and 34% of the atoms' spin on one B, its nearest B (at first 1.39 Å away) moves about 0.25 Å inwards. At a charge of −2, its nearest B (at first 1.39 Å away) moves about 0.25 Å inwards.", "At a charge of 0, DD-RSH-CAM leaves a force of 0.7 eV/Å, net of any in the perfect cell, on an atom, so that state might gain up to some tenths of an eV by relaxing.", "In the study in r²SCAN, the last electron at a charge of −1 and −2 is bound hardly more deeply, if at all, than one that traps itself in the perfect crystal, which gains 0.78 eV with its self-interaction avoided. So it may belong or pass to the host, and those charges may not be stable. In our tests on nine oxides of Zn, Cd or main-group metals, DD-RSH-CAM's gap was always wider than the measured one, by 0.7 eV on average. So this gap may be too wide, and levels may lie nearer one edge or both than is given."]}, "run_times": {"this_property": ["Our DFT code, r²SCAN DFPT permittivity and Born charges with their ground state (32 atoms, 3×3×3 k-mesh, further k-points of its own for the field's response): 15 s on 16 vCPUs (AMD EPYC).", "Our DFT code, RPA@r²SCAN dielectric matrix at one q-point with its ground state (32 atoms, 1 k-point, 1,720 empty bands, 150 eV screening cutoff): 66 s on 16 vCPUs (Intel Xeon).", "Our DFT code, DD-RSH-CAM single point (32 atoms, 3×3×3 k-mesh): 1.8 min on 16 vCPUs (Intel Xeon).", "Our DFT code, DD-RSH-CAM's screened stand-in single point with band energies (32 atoms, 3×3×3 k-mesh, bands at 1 k-point): 2.0 min on 16 vCPUs (Intel Xeon).", "Our DFT code, r²SCAN single point (32 atoms, 3×3×3 k-mesh): 16 s on 4 vCPUs (AMD EPYC).", "Our DFT code, HSE06 single point with band energies (32 atoms, 3×3×3 k-mesh, bands at 1 k-point): 84 s on 16 vCPUs (AMD EPYC).", "Our DFT code, r²SCAN single point with band energies (32 atoms, 54 k-points, bands at 4 k-points): 10 s on 16 vCPUs (AMD EPYC).", "Our DFT code, r²SCAN DFPT Γ-point phonons, permittivity and Born charges with their ground state (32 atoms, 3×3×3 k-mesh, further k-points of its own for the field's response): 43 s on 16 vCPUs (AMD EPYC).", "pydefect, finite-size charge corrections, 18 runs: 2 to 3 s each on 4 vCPUs, summing to 43 s.", "Its runs, timed or not, include those on the perfect crystal, and the semilocal search for the defect's structures."]}}